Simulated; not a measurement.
{"formula": "CaMn4O8", "space_group": "P-1", "property": "Bader charges", "method": {"name": "r²SCAN+U (U = 1.7 eV on Mn), with Bader's analysis of the density", "program": "our DFT code", "known_error": "In our tests on over 100 crystals, our DFT code's and VASP's mean charges of an element differed by 0.01 e in the median, and by about 0.3 e at most, in perchlorates, where our DFT code's match a calculation with all the electrons."}, "notes": ["Sites are numbered by element in the order of the structure's list, and are given only where an element's atoms differ by 0.05 e or more.", "A Bader charge is not an oxidation state: in a salt it's usually smaller, and in an alloy it also counts how the atoms share the space.", "Our own script averages the atoms' charges, and gives any maximum of the density on a bond between two like atoms of a non-metal or metalloid to those atoms.", "The remaining notes are on the crystal's structure and ground state.", "In our tests on oxides, the gap in r²SCAN with a U missed measured ones by 0.5 eV on average, and was about as often too wide as too narrow.", "r²SCAN+U can choose the wrong magnetic order, or give one to a crystal that really has none."], "structure": {"cell": {"a": 5.714, "b": 5.831, "c": 5.835, "alpha": 89.64, "beta": 62.7, "gamma": 74.29}, "sites": [["Ca", "1a", 0, 0, 0], ["Mn", "2i", 0.0009, 0.4982, 0.746], ["Mn", "2i", 0.491, 0.5233, 0.2549], ["O", "2i", 0.2131, 0.3151, 0.9058], ["O", "2i", 0.2199, 0.3333, 0.399], ["O", "2i", 0.2454, 0.6897, 0.1365], ["O", "2i", 0.2523, 0.6807, 0.6515]], "relaxed_in": "r²SCAN+U (U = 1.7 eV on Mn)", "starting_structure": "a calculated one from the Materials Project"}, "values": {"mean_charges_e": {"Ca": 1.66, "Mn": 1.89, "O": -1.15}, "charges_of_unlike_sites_e": {"Mn1": 1.97, "Mn2": 1.82, "O1": -1.17, "O2": -1.06, "O3": -1.2, "O4": -1.19}, "mean_basin_volumes_Å3": {"Ca": 13.1, "Mn": 7.4, "O": 14.7}}, "ground_state": {"method": "r²SCAN+U", "program": "our DFT code", "energy_above_hull_meV_per_atom": 43, "magnetic_order": "antiferromagnetic"}, "notes_on_the_results": {"notes": ["The basins leave out 3% of the cell, where the density is under 0.001 electrons per bohr³."]}, "run_times": {"this_property": ["Our DFT code, r²SCAN+U single point with Bader charges (13 atoms, 252 k-points, spin-polarised): 56 s on 16 vCPUs (AMD EPYC)."]}}